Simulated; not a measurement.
{"formula": "K2TlPbBr6", "space_group": "P2_1/c", "property": "plasma frequency and Fermi velocity", "method": {"name": "r²SCAN+rVV10", "program": "The DFT code and BoltzTraP2 26.3.1", "known_error": "In our tests on 28 metals, its plasma frequencies missed the measured ones by 13% in the median and were mostly too high, most of all in the magnets Fe and FeSn, at 1.7 and 2.6 times the measured."}, "notes": ["BoltzTraP2 interpolated the bands from 95 irreducible k-points. The sums over the Fermi surface are at 300 K, without spin–orbit coupling. The plasma frequency is Drude's, unscreened. All electrons are taken to have one mean free path λ, which isn't calculated. Correlations that make electrons heavier are left out."], "caution": "The crystal's structure or ground state is in some doubt; see the notes after the results.", "structure": {"cell": {"a": 7.477, "b": 8.287, "c": 13.307, "beta": 123.55}, "sites": [["K", "4e", 0.2079, 0.0979, 0.7486], ["Tl", "2a", 0, 0, 0], ["Pb", "2d", 0.5, 0, 0.5], ["Br", "4e", 0.1128, 0.1866, 0.4374], ["Br", "4e", 0.2626, 0.6885, 0.4371], ["Br", "4e", 0.3791, 0.0388, 0.249]], "relaxed_in": "r²SCAN+rVV10", "starting_structure": "a calculated one from the Alexandria database"}, "values": {"plasma_frequency_eV": 1.57, "rms_fermi_velocity_1e5_m_per_s": 2.73, "resistivity_times_mean_free_path_1e-16_ohm_m2": 57.8, "lowest_plasma_frequency_eV": 1.53, "highest_plasma_frequency_eV": 1.61, "resistivity_times_mean_free_path_along_best_axis_1e-16_ohm_m2": 54.1, "resistivity_times_mean_free_path_along_worst_axis_1e-16_ohm_m2": 65.8}, "ground_state": {"method": "r²SCAN+rVV10", "program": "dft", "energy_above_hull_meV_per_atom": 46, "magnetic_order": "none"}, "notes_on_the_results": {"notes": ["The plasma frequency is 1.61 eV at 3° from the normal to the ab plane, 1.57 along b and 1.53 at 3° from a, with a root mean square of 1.57. On their own k-mesh, these sums have 0.44 states per eV and atom at the Fermi level.", "The resistivity times λ is 54.1 × 10⁻¹⁶ Ω m² along b, 54.9 at 3° from the normal to the ab plane and 65.8 at 3° from a, with a harmonic mean of 57.8.", "The remaining notes are on the crystal's structure and ground state.", "In our runs, under 1% of the halogen-rich crystals that began from a measured structure were metals without moments. So the real crystal may distort, split its valences or take moments, and have a gap, though HSE06 seldom opened one in such a metal's own structure."]}, "run_times": {"this_property": ["r²SCAN+rVV10 single point with band energies, 3 runs (20 atoms, 72 k-points): from 16 s (bands at 40 k-points) to 51 s (bands at 320 k-points) on 16 vCPUs (Intel Xeon), summing to 1.8 min.", "BoltzTraP2, band interpolation and Boltzmann transport, 2 runs (20 atoms, 2 bands): 1 s (40 irreducible k-points) and 1 s (95 irreducible k-points) on 4 vCPUs (AMD EPYC).", "Together these used 28 vCPU-minutes."]}}